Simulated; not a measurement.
{"material": "amorphous SiO₂/largely crystalline HfO₂ with an oxide layer of 75% Be and 25% Th", "family": "dipole layers between amorphous silica and largely crystalline hafnia", "design": {"dopant": "Be", "codopant": "Th", "share": 25}, "added_cations_1e14_per_cm2": {"Be": 5.44, "Th": 1.81}, "method": "Learned potentials made this structure. NEP89 quenched the two films, and PET-MAD relaxed them, and then, with every mass set to 25 u, melted the middle of the stack at 5000 K, held it at 3200 K for 4.5 ps, cooled it to 1400 K in 9 ps and then to 100 K, and relaxed it. r²SCAN at 500 eV (PAW, Γ point, dipole correction) then relaxed it for up to 12 steps, towards 0.12 eV/Å. Atoms tagged 0 stayed where the potentials put them, and those tagged 2 moved as one body. The undoped stacks' and crystalline oxides' values were calculated beforehand in the DFT code, with the same PAW files. A threshold shift is the vacuum step of a blank, which is the same stack with a layer of HfO₂, less this stack's.", "check_against_measurements": "This method missed its check: for six elements, differences between mean shifts were 0.32 V off, where 0.25 was allowed and predicting no change gives 0.44. That supports a large change's direction, and not its size. The other quantities are unchecked. No measured shift was compared for Be. No measured shift was compared for Th.", "limits": "There is no silicon channel, gate metal or fixed charge, and the layer was put at the interface by hand. The potentials have no explicit long-range electrostatics. PET-MAD's energies favour large dipoles more than r²SCAN's do, so it probably exaggerates differences between layers. The slab's free faces can set its gap. The melt's height is fixed by an assumed volume for each oxide, which the added thickness mostly repeats.", "note": "This is one small glass. Its step scatters from glass to glass by 0.6 to 1.2 V, depending on the layer, so only the mean of many is a prediction. A state's shares are as the DFT code divides it among the atoms, and another division would give other shares.", "zero_of_the_shifts": "The blank only adds HfO₂ to HfO₂, which should shift nothing, yet its vacuum step lies 0.26 ± 0.05 V from that of the stack with no layer, for an unknown cause. So the zero of these shifts is unsure by about that much, and those from the blank were mostly more negative than the measured ones. This layer's mean shift is negative from the blank and positive from the stack with no layer, so the calculation doesn't show which way it moves a threshold.", "threshold_shift_of_all_cells_V": {"mean": -0.109, "standard_error": 0.065, "cells": 127, "mean_from_the_stack_with_no_layer": 0.157}, "r2SCAN": {"vacuum_step_hafnia_less_silica_eV": -1.893, "slab_gap_eV": 3.423, "highest_filled_state_shares": {"O": 0.94, "Si": 0.04, "Hf": 0.0, "Be": 0.03, "Th": 0.0}, "lowest_empty_state_shares": {"O": 0.38, "Si": 0.0, "Hf": 0.61, "Be": 0.01, "Th": 0.0}, "threshold_shift_V": 0.838, "largest_force_left_eV_per_angstrom": 0.112, "dopants": {"Be": {"effective_coordination_number": 3.23, "oxygen_bond_angstrom": 1.587, "share_of_its_oxygens_on_Si": 0.4, "share_of_its_oxygens_on_Hf": 0.67}, "Th": {"effective_coordination_number": 5.05, "oxygen_bond_angstrom": 2.314, "share_of_its_oxygens_on_Si": 0.4, "share_of_its_oxygens_on_Hf": 0.7}}, "Si_O_Si_bridges": 41, "oxygens_on_one_Si": 14, "O_O_bonds": 0}, "structure_from_the_learned_potentials": {"cell_angstrom": [10.5, 10.5, 28.0], "elements": "O Si O O O Si Si Si Si O O Si O O Si O O Si O O O Si O O O O O Si Si Si O O O O O Si O Si O Si O O O Si Si O O O Si Si O O Si O Si O O O O O O Si O O Si O O O O O O Si Hf O O Hf O Hf O Hf O O Hf O Hf O O O O O Hf Hf Hf O O Hf O O O Hf O Hf O Hf O O O O Hf Hf Hf Hf O Hf O O O Hf O O O O O Hf O Hf O O O O Hf O O O O Hf O O O O O Hf O O O O Be Th Be O O O O Be Be O Be Be O Th O O", "tags": "000101101000011110101101111000110100010111000001100111101000011001010111222211211122221111112221221122221111221112222112212122111112211121222211111111111111111111", "positions_angstrom": [[9.705, 2.914, 5.228], [5.353, 4.503, 6.639], [2.316, 9.972, 5.752], [6.385, 2.263, 14.77], [0.91, 6.389, 7.568], [8.864, 5.587, 12.021], [6.261, 10.039, 11.502], [0.956, 6.766, 5.969], [1.287, 4.997, 13.377], [6.154, 0.969, 7.834], [7.594, 1.298, 5.666], [10.492, 2.656, 8.378], [0.578, 3.699, 7.283], [7.767, 9.503, 11.176], [5.865, 0.889, 14.089], [1.55, 7.663, 9.637], [2.12, 10.293, 10.148], [9.18, 1.547, 6.004], [5.495, 10.27, 10.1], [6.654, 5.392, 6.259], [2.247, 2.564, 10.926], [3.371, 7.172, 13.705], [1.204, 1.643, 8.756], [4.815, 6.44, 13.361], [8.081, 6.375, 17.532], [6.324, 0.883, 12.48], [8.338, 4.008, 11.721], [7.882, 5.614, 7.265], [3.874, 9.891, 6.289], [2.011, 6.292, 8.754], [9.89, 10.372, 12.529], [4.36, 4.344, 10.89], [5.508, 2.968, 6.122], [6.336, 5.879, 10.289], [10.183, 0.298, 5.655], [0.75, 9.684, 6.218], [4.953, 0.424, 5.586], [7.703, 6.009, 9.456], [9.308, 1.839, 7.603], [2.391, 1.374, 9.806], [10.124, 9.476, 10.1], [1.94, 4.887, 11.932], [0.666, 5.363, 5.146], [6.073, 1.426, 6.268], [3.725, 6.947, 6.451], [9.153, 5.271, 6.42], [5.13, 4.514, 8.26], [2.192, 4.877, 9.461], [9.32, 2.752, 11.166], [10.303, 4.247, 5.961], [4.221, 5.457, 5.994], [10.038, 3.323, 9.821], [1.074, 9.222, 9.394], [5.492, 1.266, 17.914], [2.752, 4.106, 10.795], [3.804, 10.355, 7.853], [8.724, 1.325, 10.678], [2.442, 7.147, 5.515], [4.506, 8.368, 6.214], [0.769, 9.697, 7.851], [0.193, 8.203, 5.752], [9.168, 10.287, 11.087], [7.676, 6.368, 12.827], [7.91, 7.113, 7.915], [4.909, 0.551, 8.803], [2.139, 6.167, 14.109], [7.689, 4.542, 8.486], [3.937, 1.702, 9.403], [3.37, 6.848, 8.048], [1.626, 1.048, 13.448], [8.958, 6.209, 10.512], [10.479, 1.098, 13.432], [0.845, 6.529, 22.415], [0.836, 2.527, 20.847], [0.844, 5.052, 21.032], [4.342, 1.275, 22.428], [0.445, 10.106, 17.471], [2.878, 2.411, 14.684], [2.594, 5.378, 22.848], [1.626, 1.212, 17.476], [6.458, 9.989, 14.798], [6.109, 6.386, 19.061], [6.092, 3.938, 21.321], [6.094, 0.127, 22.854], [0.841, 1.272, 22.427], [7.84, 10.305, 21.033], [0.04, 4.852, 16.663], [10.31, 7.703, 16.774], [2.842, 8.352, 12.744], [1.326, 3.685, 14.291], [4.429, 2.875, 18.202], [4.489, 10.197, 18.576], [7.843, 6.528, 22.418], [4.339, 7.776, 20.84], [0.842, 10.307, 21.026], [7.641, 8.053, 18.635], [2.591, 2.569, 22.802], [7.838, 2.528, 20.842], [0.815, 9.112, 14.684], [0.804, 8.288, 18.483], [6.095, 7.818, 22.795], [7.842, 1.276, 22.426], [4.344, 10.303, 21.039], [2.592, 3.936, 21.326], [8.237, 3.557, 16.859], [3.658, 8.138, 15.035], [9.854, 0.916, 14.919], [4.231, 6.555, 17.188], [6.092, 9.19, 21.323], [9.592, 9.193, 21.312], [6.622, 7.901, 13.873], [2.549, 9.779, 14.152], [7.804, 9.335, 17.051], [4.343, 6.523, 22.423], [2.586, 7.821, 22.793], [9.585, 2.572, 22.804], [7.838, 7.778, 20.833], [0.904, 4.68, 18.498], [3.087, 1.28, 18.775], [9.594, 5.383, 22.846], [4.342, 5.052, 21.032], [4.131, 3.611, 13.752], [9.593, 7.823, 22.783], [4.105, 6.32, 19.131], [4.339, 2.524, 20.843], [2.591, 9.189, 21.318], [7.324, 4.659, 14.676], [3.107, 2.92, 16.628], [9.485, 8.662, 19.238], [6.07, 9.174, 19.288], [9.749, 9.489, 15.787], [9.594, 0.128, 22.843], [6.093, 5.376, 22.846], [2.938, 4.307, 19.116], [5.827, 4.346, 16.825], [7.521, 4.667, 18.465], [2.588, 0.126, 22.847], [5.033, 9.238, 16.916], [7.842, 5.055, 21.03], [0.845, 7.777, 20.829], [6.09, 2.569, 22.797], [9.591, 3.94, 21.327], [0.371, 2.704, 17.704], [2.455, 0.578, 15.838], [10.122, 2.441, 12.541], [5.678, 8.869, 12.434], [9.773, 3.441, 16.906], [5.881, 4.411, 12.927], [5.46, 5.826, 16.493], [5.935, 3.786, 19.276], [9.513, 4.499, 19.198], [6.044, 7.074, 15.64], [2.72, 9.05, 19.059], [6.918, 3.526, 15.759], [5.23, 4.934, 9.663], [10.169, 5.524, 13.074], [6.461, 9.668, 16.353], [4.622, 7.857, 16.25], [4.225, 0.796, 14.064], [9.058, 6.084, 15.505], [1.749, 6.492, 18.556], [8.526, 8.155, 14.662]]}, "structure_after_r2SCAN": {"cell_angstrom": [10.5, 10.5, 28.0], "elements": "O Si O O O Si Si Si Si O O Si O O Si O O Si O O O Si O O O O O Si Si Si O O O O O Si O Si O Si O O O Si Si O O O Si Si O O Si O Si O O O O O O Si O O Si O O O O O O Si Hf O O Hf O Hf O Hf O O Hf O Hf O O O O O Hf Hf Hf O O Hf O O O Hf O Hf O Hf O O O O Hf Hf Hf Hf O Hf O O O Hf O O O O O Hf O Hf O O O O Hf O O O O Hf O O O O O Hf O O O O Be Th Be O O O O Be Be O Be Be O Th O O", "tags": "000101101000011110101101111000110100010111000001100111101000011001010111222211211122221111112221221122221111221112222112212122111112211121222211111111111111111111", "positions_angstrom": [[9.705, 2.914, 5.228], [5.353, 4.503, 6.639], [2.316, 9.972, 5.752], [6.115, 2.061, 14.696], [0.91, 6.389, 7.568], [8.696, 5.491, 11.968], [6.176, 9.89, 11.415], [0.956, 6.766, 5.969], [1.113, 4.885, 13.311], [6.154, 0.969, 7.834], [7.594, 1.298, 5.666], [10.492, 2.656, 8.378], [0.578, 3.699, 7.283], [7.679, 9.381, 11.062], [5.624, 0.711, 13.972], [1.539, 7.654, 9.633], [2.092, 10.278, 10.158], [9.18, 1.547, 6.004], [5.441, 10.168, 10.025], [6.654, 5.392, 6.259], [2.216, 2.539, 10.936], [3.159, 7.018, 13.552], [1.204, 1.643, 8.756], [4.606, 6.298, 13.221], [7.788, 6.142, 17.448], [6.203, 0.711, 12.412], [8.17, 3.931, 11.604], [7.882, 5.614, 7.265], [3.874, 9.891, 6.289], [2.011, 6.292, 8.754], [9.645, 10.311, 12.507], [4.274, 4.362, 10.847], [5.508, 2.968, 6.122], [6.258, 5.948, 10.219], [10.183, 0.298, 5.655], [0.75, 9.684, 6.218], [4.953, 0.424, 5.586], [7.642, 6.041, 9.423], [9.308, 1.839, 7.603], [2.379, 1.352, 9.813], [10.099, 9.459, 10.085], [1.795, 4.859, 11.871], [0.666, 5.363, 5.146], [6.073, 1.426, 6.268], [3.725, 6.947, 6.451], [9.153, 5.271, 6.42], [5.13, 4.514, 8.26], [2.15, 4.853, 9.418], [9.18, 2.681, 11.092], [10.303, 4.247, 5.961], [4.221, 5.457, 5.994], [9.998, 3.279, 9.823], [1.054, 9.207, 9.391], [5.135, 1.024, 17.775], [2.668, 4.094, 10.767], [3.804, 10.355, 7.853], [8.603, 1.255, 10.578], [2.442, 7.147, 5.515], [4.506, 8.368, 6.214], [0.769, 9.697, 7.851], [0.193, 8.203, 5.752], [9.048, 10.219, 11.008], [7.486, 6.197, 12.805], [7.91, 7.113, 7.915], [4.909, 0.551, 8.803], [1.953, 6.038, 14.076], [7.689, 4.542, 8.486], [3.938, 1.684, 9.438], [3.37, 6.848, 8.048], [1.408, 0.931, 13.336], [8.872, 6.196, 10.517], [10.269, 1.032, 13.381], [0.458, 6.275, 22.248], [0.45, 2.272, 20.68], [0.458, 4.798, 20.865], [3.956, 1.021, 22.261], [0.145, 9.901, 17.326], [2.688, 2.249, 14.526], [2.207, 5.124, 22.681], [1.311, 1.01, 17.246], [6.16, 9.808, 14.699], [5.703, 6.165, 18.869], [5.705, 3.684, 21.154], [5.708, -0.128, 22.687], [0.454, 1.018, 22.26], [7.454, 10.051, 20.866], [-0.345, 4.639, 16.512], [9.999, 7.529, 16.587], [2.589, 8.161, 12.577], [1.156, 3.54, 14.168], [4.062, 2.613, 18.093], [4.121, 9.949, 18.408], [7.456, 6.274, 22.251], [3.952, 7.521, 20.673], [0.456, 10.053, 20.859], [7.277, 7.835, 18.474], [2.204, 2.314, 22.635], [7.451, 2.274, 20.675], [0.563, 8.979, 14.534], [0.449, 8.073, 18.32], [5.708, 7.564, 22.628], [7.455, 1.022, 22.259], [3.957, 10.049, 20.872], [2.206, 3.682, 21.159], [7.891, 3.246, 16.783], [3.49, 8.019, 14.836], [9.692, 0.849, 14.892], [3.869, 6.346, 16.989], [5.706, 8.936, 21.156], [9.205, 8.938, 21.145], [6.342, 7.758, 13.782], [2.302, 9.622, 13.965], [7.492, 9.128, 16.92], [3.956, 6.268, 22.256], [2.2, 7.567, 22.626], [9.198, 2.318, 22.637], [7.452, 7.524, 20.666], [0.535, 4.44, 18.341], [2.703, 1.036, 18.613], [9.207, 5.129, 22.679], [3.955, 4.798, 20.866], [3.932, 3.461, 13.625], [9.206, 7.569, 22.616], [3.705, 6.094, 18.936], [3.952, 2.27, 20.676], [2.204, 8.935, 21.151], [7.118, 4.424, 14.594], [2.805, 2.705, 16.482], [9.124, 8.434, 19.071], [5.702, 8.951, 19.135], [9.485, 9.334, 15.621], [9.207, -0.126, 22.676], [5.706, 5.122, 22.679], [2.569, 4.075, 18.945], [5.536, 4.154, 16.673], [7.161, 4.419, 18.311], [2.201, -0.128, 22.68], [4.744, 9.002, 16.782], [7.455, 4.801, 20.863], [0.458, 7.523, 20.662], [5.703, 2.315, 22.63], [9.204, 3.686, 21.16], [0.062, 2.498, 17.527], [2.28, 0.328, 15.699], [9.91, 2.375, 12.505], [5.531, 8.701, 12.27], [9.427, 3.212, 16.757], [5.717, 4.253, 12.845], [5.148, 5.624, 16.369], [5.551, 3.559, 19.118], [9.153, 4.234, 19.048], [5.792, 6.844, 15.542], [2.378, 8.778, 18.893], [6.649, 3.302, 15.665], [5.158, 4.994, 9.638], [9.994, 5.396, 13.018], [6.153, 9.499, 16.254], [4.348, 7.643, 16.098], [3.993, 0.628, 13.844], [8.73, 5.936, 15.377], [1.374, 6.261, 18.379], [8.249, 8.04, 14.51]]}, "run_times": ["melt and quench of 2 cells with the learned potential PET-MAD, 64 runs (162 atoms): 2,350 to 7,315 s each on 4 vCPUs (AMD EPYC, Intel Xeon).", "r²SCAN relaxation, 128 runs (162 atoms): 141 to 1,270 s each on 16 vCPUs (AMD EPYC, Intel Xeon).", "HSE06 single point, 4 runs (162 atoms): 645 to 1,052 s each on 16 vCPUs (AMD EPYC, Intel Xeon)."]}